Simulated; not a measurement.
{"formula": "Y3PuS6", "space_group": "P2_1/m", "property": "magnetic ground state among collinear orders", "method": {"name": "r²SCAN", "program": "dft", "known_error": "On compounds of Ce, Yb and the actinides in our tests, it told rightly whether a magnet has a net moment or is an antiferromagnet in 29 of 41, and gave moments to 30 of 43 that have no magnetic order."}, "notes": ["The moments are spins alone, and a site's is that within a sphere whose radius is about 0.4 of its atom's shortest bond.", "The values with spin–orbit coupling rest on a further run, with no atom moved and the spins started along c. All the others leave it out. A small change in an actinide's spin doesn't show that the coupling matters little.", "A partly filled 5f shell has several states in r²SCAN, and a calculation can end in one that is up to 0.1 eV per atom above the lowest, with another gap and another ranking of the magnetic orders.", "The moments on plutonium are the spins alone, without the orbital moment, which opposes the spin and is usually as large or larger. The real moments on plutonium, and their order, may be quite different, or they may vanish. With five 5f electrons plutonium's real moment is about 1 μB at most, and with six it is zero, so a larger spin here doesn't mean a larger real moment.", "r²SCAN puts the filled 5f levels of plutonium too high and the empty ones too low, so the real gap may be much wider than r²SCAN's.", "With spin–orbit coupling a gap in r²SCAN is usually too narrow, so it needn't be nearer the real one than the gap without."], "caution": "Some of these results are doubtful; see the notes after them.", "values": {"magnetic_order": "antiferromagnetic", "kind_of_order_is_decided_in_this_method": false, "net_moment_μB_per_formula_unit": 0.0, "site_moments_μB": {"Pu": [4.77, -4.77]}, "with_spin_orbit": {"sizes_of_spin_moments_μB": {"Pu": 4.6}}, "without_it_on_the_same_k_points": {"sizes_of_spin_moments_μB": {"Pu": 4.77}}, "list_of_orders": [{"order": "the ground state's order (spins opposed in none of the Pu–Pu pairs at 3.98 Å, all at 4.54 Å, none at 7.69 Å and all at 10.40 Å)", "energy_meV_per_magnetic_atom": -1.1}, {"order": "spins opposed in none of the Pu–Pu pairs at 3.98 Å, all at 4.54 Å, none at 7.69 Å and none at 10.40 Å", "energy_meV_per_magnetic_atom": -1.0}, {"order": "spins opposed in none of the Pu–Pu pairs at 3.98 Å, all at 4.54 Å, all at 7.69 Å and all at 10.40 Å", "energy_meV_per_magnetic_atom": -0.8}, {"order": "spins opposed in none of the Pu–Pu pairs at 3.98 Å, all at 4.54 Å, all at 7.69 Å and none at 10.40 Å", "energy_meV_per_magnetic_atom": -0.7}, {"order": "parallel spins", "energy_meV_per_magnetic_atom": 0}, {"order": "spins opposed in all of the Pu–Pu pairs at 3.98 Å, half at 4.54 Å, half at 7.69 Å and half at 10.40 Å", "energy_meV_per_magnetic_atom": 8.9}]}, "structure": {"cell": {"a": 11.057, "b": 3.979, "c": 11.306, "beta": 108.54}, "sites": [["Y", "2e", 0.063, 0.25, 0.1671], ["Y", "2e", 0.3401, 0.25, 0.9158], ["Y", "2e", 0.8193, 0.25, 0.4961], ["Pu", "2e", 0.4509, 0.25, 0.3102], ["S", "2e", 0.023, 0.25, 0.3878], ["S", "2e", 0.1027, 0.25, 0.9379], ["S", "2e", 0.3836, 0.25, 0.5389], ["S", "2e", 0.5821, 0.25, 0.9038], ["S", "2e", 0.6926, 0.25, 0.2486], ["S", "2e", 0.7592, 0.25, 0.7257]], "relaxed_in": "r²SCAN", "starting_structure": "a calculated one from the Alexandria database"}, "ground_state": {"method": "r²SCAN", "program": "dft", "energy_above_hull_meV_per_atom": 3}, "notes_on_the_results": {"notes": ["By their coarse meshes of k-points, the list's energies can be several meV off.", "The magnetic order is undecided, since the lowest states are too close to rank with confidence. One of them has a net moment of 5.0 μB per formula unit, and the values are for another. Spins are parallel out to 3.98 Å, and opposed in all of the Pu–Pu pairs at 4.54 Å. The spins form (101) layers 3.1 to 3.4 Å apart, two up and two down.", "This is the lowest state found from ten collinear starts. The list's distances and energies, per Pu, are from rougher runs with fewer k-points, on the structure relaxed from parallel spins. With the full k-points, and relaxed only where that promised a gain, this state lies 0.9 meV per Pu below parallel spins. Relaxing this order promised next to no gain, so its structure is the one to which the parallel start relaxed. The gap depends on the order: in r²SCAN and on the same k-points, another state, with a net moment of 5.0 μB per formula unit, has a gap that is 0.11 eV narrower. In the rougher runs, an opposed order at −0.8 meV per Pu has a gap in r²SCAN that is 0.18 eV wider than parallel spins'. The list leaves out further states, from 0.0 up.", "The ground state's band edges weren't searched for again with spin–orbit coupling, so its gap with that may be too wide."]}}